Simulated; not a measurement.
{"formula": "NaPtAuO4", "space_group": "Imma", "property": "relaxed structure and formation energy", "method": {"name": "r²SCAN", "program": "our DFT code", "known_error": "On oxides and halides in our tests, it missed measured formation enthalpies by 0.07 eV per atom and volumes by 1% on average. Its competing phases and elements may have used any of our builds. Put on one zero, their energies agreed within 0.13 meV per atom in nine of ten, but about one magnetic run in fifty ended in another state."}, "notes": ["A learned potential took the relaxation's first steps, and DFT finished it. No distortion of lower symmetry was looked for, except any that an order of spins or orbitals brings, so the crystal may be unstable against one.", "The values with spin–orbit coupling rest on a further run, with no atom moved. All the others leave it out. In our tests on six compounds, our DFT code and VASP differed by 0.01 eV per atom on average in the coupling's effect on the formation energy.", "The hull is built from a list of measured and predicted phases of these elements, in the same method. Most of those were relaxed by a learned potential and then loosely by DFT, which in a few left the potential's cell as it was.", "In our tests the cohesive energies of 22 transition metals missed by 0.4 eV per atom on average, and a compound carries its elements' errors in proportion.", "The states at the Fermi level are averaged over about 0.1 eV.", "A label such as O1 counts that element's sites, in the structure's order.", "The formation energy is relative to bcc Na, fcc Pt, fcc Au and O₂ molecules.", "Our list of phases has no other structure of this formula, so none was compared."], "values": {"formation_energy_eV_per_atom": -0.71, "energy_above_hull_meV_per_atom": 75, "cohesive_energy_eV_per_atom": 3.79, "band_gap_eV": 0.0, "states_at_fermi_level_per_eV_per_atom": 0.58, "unenhanced_sommerfeld_coefficient_mJ_per_K2_per_mol_of_atoms": 1.36, "density_g_per_cm3": 8.36, "volume_Å3_per_atom": 13.59, "magnetic_order": "none", "formation_energy_with_spin_orbit_eV_per_atom": -0.732, "band_gap_with_spin_orbit_eV": 0.0, "states_at_fermi_level_with_spin_orbit_per_eV_per_atom": 0.56, "dimensions_of_bonding": 3, "is_polar": false, "nearest_neighbours_Å": {"Pt–O": 2.01, "Au–O": 2.06, "Na–O": 2.22}, "neighbours": {"Na": "4 O (2 at 2.22 and 2 at 2.34 Å) [NaO₄ tetrahedron, angles 102 to 111°]", "Pt": "6 O (2 at 2.01 and 4 at 2.02 Å) [PtO₆ octahedron, angles 78 to 102°]", "Au": "6 O (4 at 2.06 and 2 at 2.76 Å) [AuO₄ square, angles 77 to 103°]", "O1": "2 Pt at 2.02 Å, 1 Na at 2.22 Å and 1 Au at 2.76 Å", "O2": "1 Pt at 2.01 Å, 2 Au at 2.06 Å and 1 Na at 2.34 Å"}, "shortest_distances_of_other_pairs_Å": {"Au–Au": 3.08, "Pt–Pt": 3.1, "Pt–Au": 3.32, "Na–Au": 3.59, "Na–Na": 3.63, "Na–Pt": 3.77}, "lowest_mixture_of_other_formulas": [{"formula": "NaAuO2", "space_group": "P2_1/c", "share_of_atoms": 0.571, "formation_energy_eV_per_atom": -0.905, "structure_is_by_analogy": true}, {"formula": "PtO2", "space_group": "Pnnm", "share_of_atoms": 0.429, "formation_energy_eV_per_atom": -0.625, "structure_is_from": "the Materials Project"}], "energy_above_that_mixture_meV_per_atom": 75}, "structure": {"cell": {"a": 6.196, "b": 6.152, "c": 9.981}, "sites": [["Na", "4e", 0, 0.25, 0.5966], ["Pt", "4c", 0.25, 0.25, 0.25], ["Au", "4a", 0, 0, 0], ["O", "8h", 0, 0.0442, 0.275], ["O", "8i", 0.2064, 0.25, 0.0508]], "relaxed_in": "r²SCAN", "before_relaxation": {"source": "a calculated one from the Alexandria database", "space_group": "Imma", "cell": {"a": 6.266, "b": 6.296, "c": 10.19}, "sites": [["Na", "4e", 0, 0.25, 0.5986], ["Pt", "4c", 0.25, 0.25, 0.25], ["Au", "4a", 0, 0, 0], ["O", "8h", 0, 0.0475, 0.2741], ["O", "8i", 0.2086, 0.25, 0.052]]}}, "notes_on_the_results": {"notes": ["Through its 4 O, Na shares corners with 6 Pt and 6 Au. Through its 6 O, Pt shares edges with 2 Pt and 4 Au, and corners with 6 Na. Through its 6 O, Au shares edges with 4 Pt and 2 Au, and corners with 6 Na.", "No lower state came from starting with parallel or opposed spins."]}, "run_times": {"relaxation_and_ground_state": ["The learned potential PET-MAD, first guess at the structure, which DFT may not use (14 atoms): 10 s on 4 vCPUs (AMD EPYC).", "Our DFT code, r²SCAN single point, 7 runs (14 atoms): from 10 s (5×5×5 k-mesh, light settings) to 39 s (5×5×5 k-mesh, spin-polarised, light settings) on 4 vCPUs (Intel Xeon), summing to 2.6 min.", "Our DFT code, r²SCAN single point, 10 runs: from 10 s (14 atoms, 480 k-points) to 43 s (28 atoms, 64 k-points, spin-polarised, light settings) on 16 vCPUs (Intel Xeon), summing to 4.6 min.", "Our DFT code, r²SCAN relaxation (14 atoms, 200 k-points, 7 steps): 19 s on 16 vCPUs (Intel Xeon).", "Our DFT code, r²SCAN single point with band energies (14 atoms, 245 k-points, bands at 195 k-points): 16 s on 16 vCPUs (Intel Xeon).", "Our DFT code, r²SCAN single point with density of states (14 atoms, 5×5×5 k-mesh, 10×10×10 k-mesh for the density of states): 8 s on 16 vCPUs (Intel Xeon).", "Our DFT code, r²SCAN+SOC single point with density of states (14 atoms, 5×5×5 k-mesh, 10×10×10 k-mesh for the density of states): 2.8 min on 16 vCPUs (Intel Xeon).", "Together these used 2.3 vCPU-hours."]}}